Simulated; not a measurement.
{"reaction": "Al(dmae)3 → Al(dmae)2 + dmae", "what": "Loss of dmae from tris(2-dimethylaminoethoxo)aluminium as a radical, in the gas", "ligands": {"dmae": "2-dimethylaminoethoxo"}, "about": "Each species is calculated as one uncharged molecule in vacuum, in its lowest form found, whatever its form in a real solid, liquid or vapour. Molecules are chosen to fill series, and some have never been made.", "series": ["Loss of dmae from M(dmae)3 as a radical, in the gas", "Loss of X from AlX3 as a radical, in the gas", "Loss of dmae from Al(dmae)Z2 as a radical, in the gas"], "method": {"program": "The DFT code, in Gaussian basis sets, with all electrons and scalar relativity (X2C).", "structures": "Shapes, conformers and spins were searched with the learned potential OrbMol-v2. The lowest few of each spin were then relaxed in PBE0-D3(BJ), which also gave the harmonic vibrations. That used x2c-TZVPPall on C and H, and the energies' basis on other atoms.", "energies": "Single points on those structures, each with a search for lower electronic states, in x2c-TZVPPall (quadruple zeta from K on) with added diffuse functions, and with no counterpoise correction. Open shells are unrestricted, and so is a singlet where that lowers it. Each species has the spin that is lowest in ωB97M-V, which is the main method. ωB97M(2) is a double hybrid.", "thermal_terms": "An ideal gas at 1 bar, of rigid rotors with PBE0-D3(BJ)'s unscaled harmonic vibrations. The entropy of modes under about 100 cm⁻¹ is damped by Grimme's formula. Only one conformer counts, so entropies and free energies of floppy molecules are rough. All the methods share these terms, and the spin–orbit shift.", "charges_and_bond_orders": "Intrinsic charges and spin populations come from the DFT code's own form of intrinsic atomic orbitals, and bond orders are Wiberg–Mayer indices in similar orbitals.", "spin_orbit_coupling": "Only degenerate radicals' first-order lowering is counted, from their PBE0 orbitals, or for a free atom from the DFT code's built-in PBE atom."}, "check_against_measurements": "This reaction counts as unchecked, as the check had too few cases like it. On 36 measured main-group bond enthalpies (nearly all to H, halogens or alkyls, and none of them to Ga or In), ωB97M-V is off by a mean of 10 kJ/mol (3.1%), and passes the marks that were set beforehand.", "check_of_the_search": "Of 139 random reactions that were searched again, with 2.5 times the effort and other random starts, 0 of 263 species and 2 of 32 saddles came out over 4 kJ/mol lower. The largest fall in a barrier was 41 kJ/mol (13%). The reaction enthalpies moved by a mean of 0.1 kJ/mol (0.04%). That leaves out 1 whose repeat hadn't ended.", "products_less_reactants": {"enthalpy_at_298_K_kJ_per_mol": {"ωB97M-V": 531.3, "PBE0-D3(BJ)": 476.0, "r²SCAN-D4": 461.5, "ωB97M(2)": 517.3}, "agreement": "The 4 values agree on its sign. They span 70 kJ/mol, or 13% of ωB97M-V's.", "its_parts_kJ_per_mol": {"ωB97M-V electronic energy": 544.3, "spin–orbit shift": 0.0, "PBE0-D3(BJ) zero-point energy": -14.1, "heating to 298 K": 1.1}, "PBE0-D3(BJ)_entropy_at_298_K_J_per_mol_K": 214, "ωB97M-V_Gibbs_energy_at_1_bar_kJ_per_mol": {"298 K": 468, "500 K": 422, "700 K": 376}, "D3(BJ)_dispersion's_part_of_PBE0's_value_kJ_per_mol": 28.9}, "the_broken_bond_in_PBE0-D3(BJ)": {"ligand": "dmae", "binds": "by 1 of its 2 possible donor atoms", "distances_Å": {"Al–O": 1.744, "Al–N": 4.21}, "sum_of_those_bonds'_orders": 0.63, "relaxed_force_constant_N_per_m": 301, "ligand's_intrinsic_charge_e": -0.55, "ligand's_Bader_charge_e": -0.85, "electronic_energy_to_part_the_unrelaxed_fragments_kJ_per_mol": 524, "their_relaxation_afterwards_kJ_per_mol": {"the rest": -8, "the ligand": -27}}, "ceilings_on_the_rate": {"method": "A rough ceiling, as no path was searched: the equilibrium constant, times the rate at which the two products would rejoin if every collision of hard spheres 5 Å across did so, and at most kT/h. A barrier to rejoining, a change of spin or the need to line up makes the real rate lower, perhaps by powers of ten. It's the forward rate alone, in the high-pressure limit, so a small molecule at a reactor's pressure can be far slower, and a surface far faster. The rates aren't checked against measurements, and an error of 10 kJ/mol changes one 8-fold at 300 °C. The methods share their entropies, whose error can be tenfold too, and isn't in the spread.", "200 °C": {"log10_of_the_rate_per_s": {"ωB97M-V": -37.6, "PBE0-D3(BJ)": -31.4, "r²SCAN-D4": -29.8, "ωB97M(2)": -36.0}, "spread_across_methods_in_powers_of_ten": 7.7, "in_ωB97M-V": {"set_by": "the products' parting", "ΔH_kJ_per_mol": 530, "log10_of_the_prefactor_of_exp(−ΔH/RT)_per_s": 21.0}}, "300 °C": {"log10_of_the_rate_per_s": {"ωB97M-V": -27.3, "PBE0-D3(BJ)": -22.2, "r²SCAN-D4": -20.9, "ωB97M(2)": -26.0}, "spread_across_methods_in_powers_of_ten": 6.4, "in_ωB97M-V": {"set_by": "the products' parting", "ΔH_kJ_per_mol": 529, "log10_of_the_prefactor_of_exp(−ΔH/RT)_per_s": 21.0}}, "400 °C": {"log10_of_the_rate_per_s": {"ωB97M-V": -20.0, "PBE0-D3(BJ)": -15.8, "r²SCAN-D4": -14.6, "ωB97M(2)": -19.0}, "spread_across_methods_in_powers_of_ten": 5.4, "in_ωB97M-V": {"set_by": "the products' parting", "ΔH_kJ_per_mol": 528, "log10_of_the_prefactor_of_exp(−ΔH/RT)_per_s": 21.0}}}, "species": [{"species": "Al(dmae)3", "name": "tris(2-dimethylaminoethoxo)aluminium", "formula": "C12H30AlN3O3", "spin": "singlet", "starts_relaxed": {"by the learned potential": 40, "by DFT, until clearly higher": 3}, "in_PBE0-D3(BJ)": {"bonds_to_the_centre": [{"ligand": "dmae", "count": 1, "binds": "by 2 of its 2 possible donor atoms", "distances_Å": {"Al–O": 1.769, "Al–N": 2.13}, "sum_of_those_bonds'_orders": 0.94, "ligand's_intrinsic_charge_e": -0.34}, {"ligand": "dmae", "count": 1, "binds": "by 1 of its 2 possible donor atoms", "distances_Å": {"Al–O": 1.744, "Al–N": 4.21}, "sum_of_those_bonds'_orders": 0.63, "relaxed_force_constant_N_per_m": 301, "ligand's_intrinsic_charge_e": -0.55}, {"ligand": "dmae", "count": 1, "binds": "by 2 of its 2 possible donor atoms", "distances_Å": {"Al–O": 1.772, "Al–N": 2.103}, "sum_of_those_bonds'_orders": 0.95, "ligand's_intrinsic_charge_e": -0.36}], "angles_degrees": {"N–Al–N": [162], "N–Al–O": [83, 85, 89, 99, 100], "O–Al–O": [112, 115, 133]}, "centre's_charge_e": {"intrinsic": 1.25, "Bader": 2.54}, "dipole_moment_D": 0.68, "highest_filled_level_eV": -6.11, "orbital_gap_eV": 5.91, "zero_point_energy_kJ_per_mol": 1149.5, "entropy_at_298_K_J_per_mol_K": 643, "strongest_harmonic_infrared_bands_[cm⁻¹,km/mol]": [[1168, 340], [2937, 203], [2950, 213], [2963, 185], [3019, 284]], "atoms_Å": "Al 0.000 0.000 0.000; O 0.432 -1.233 1.193; C -0.340 -1.375 2.332; C -1.371 -0.252 2.402; N -1.858 -0.003 1.041; C -2.603 1.247 0.956; C -2.692 -1.106 0.564; H -0.846 -2.353 2.342; H 0.276 -1.339 3.241; H -2.197 -0.482 3.088; H -0.884 0.667 2.734; H -1.990 2.060 1.339; H -2.843 1.446 -0.088; H -3.532 1.194 1.536; H -2.988 -0.902 -0.462; H -3.580 -1.221 1.198; H -2.123 -2.034 0.576; O 0.553 1.590 0.458; C 0.226 2.847 -0.014; C 1.455 3.676 -0.344; N 2.143 3.272 -1.557; C 3.505 3.747 -1.580; C 1.438 3.693 -2.745; H -0.328 3.415 0.752; H -0.439 2.799 -0.891; H 1.170 4.745 -0.394; H 2.148 3.565 0.493; H 3.575 4.850 -1.574; H 4.011 3.385 -2.477; H 4.045 3.370 -0.709; H 1.373 4.793 -2.827; H 0.423 3.295 -2.750; H 1.950 3.317 -3.633; O -0.900 -0.058 -1.525; C -0.190 -0.203 -2.707; C 1.299 0.010 -2.449; N 1.635 -0.623 -1.168; C 1.658 -2.081 -1.290; C 2.917 -0.145 -0.655; H -0.362 -1.198 -3.145; H -0.520 0.524 -3.461; H 1.922 -0.385 -3.262; H 1.513 1.073 -2.330; H 0.689 -2.441 -1.632; H 1.857 -2.514 -0.313; H 2.428 -2.391 -2.007; H 2.883 0.940 -0.588; H 3.076 -0.563 0.339; H 3.739 -0.451 -1.314"}}, {"species": "Al(dmae)2", "name": "bis(2-dimethylaminoethoxo)aluminium", "formula": "C8H20AlN2O2", "spin": "doublet", "⟨S²⟩_in_ωB97M-V": 0.751, "starts_relaxed": {"by the learned potential": 32, "by DFT, until clearly higher": 2}, "in_PBE0-D3(BJ)": {"bonds_to_the_centre": [{"ligand": "dmae", "count": 2, "binds": "by 2 of its 2 possible donor atoms", "distances_Å": {"Al–O": 1.778, "Al–N": 2.144}, "sum_of_those_bonds'_orders": 0.97, "ligand's_intrinsic_charge_e": -0.36}], "angles_degrees": {"N–Al–N": [173], "N–Al–O": [85, 91], "O–Al–O": [114]}, "centre's_charge_e": {"intrinsic": 0.73, "Bader": 1.79}, "centre's_intrinsic_spin_population": 0.81, "dipole_moment_D": 0.41, "highest_filled_level_eV": -3.53, "orbital_gap_eV": 3.09, "zero_point_energy_kJ_per_mol": 767.1, "entropy_at_298_K_J_per_mol_K": 501, "strongest_harmonic_infrared_bands_[cm⁻¹,km/mol]": [[364, 101], [440, 110], [1163, 337], [2964, 194], [3017, 469]], "atoms_Å": "Al 0.000 0.000 0.000; O 1.662 0.606 -0.176; C 2.612 -0.236 -0.728; C 1.930 -1.404 -1.433; N 0.832 -1.888 -0.584; C -0.086 -2.744 -1.329; C 1.339 -2.594 0.590; H 3.303 -0.612 0.043; H 3.233 0.293 -1.463; H 1.475 -1.049 -2.359; H 2.632 -2.213 -1.671; H -0.918 -3.022 -0.681; H 0.419 -3.655 -1.672; H -0.482 -2.189 -2.176; H 1.976 -1.935 1.178; H 0.499 -2.894 1.216; H 1.912 -3.481 0.291; O -0.962 0.079 -1.493; C -1.535 1.291 -1.840; C -0.890 2.421 -1.045; N -0.734 1.985 0.350; C -2.022 1.928 1.037; C 0.189 2.847 1.082; H -1.400 1.503 -2.909; H -2.622 1.279 -1.666; H 0.115 2.604 -1.429; H -1.467 3.354 -1.105; H -2.485 2.921 1.075; H -1.869 1.556 2.049; H -2.689 1.237 0.524; H 0.328 2.447 2.087; H 1.152 2.847 0.577; H -0.203 3.869 1.155"}}, {"species": "dmae", "name": "2-dimethylaminoethoxyl radical", "formula": "C4H10NO", "smiles": "CN(C)CC[O]", "spin": "doublet", "⟨S²⟩_in_ωB97M-V": 0.758}], "run_times": ["search over shapes, conformers and spins, with the learned potential OrbMol-v2, 3 runs (16 to 49 atoms): 62 to 845 s each on 4 vCPUs (AMD EPYC).", "PBE0-D3(BJ) relaxations and vibrations, in the DFT code (49 atoms): 592 s on 32 vCPUs (AMD EPYC).", "single points in four functionals, with PBE0's charges and bond orders, in the DFT code (49 atoms): 197 s on 32 vCPUs (AMD EPYC).", "PBE0-D3(BJ) relaxations and vibrations, in the DFT code (33 atoms): 464 s on 16 vCPUs (AMD EPYC).", "single points in four functionals, with PBE0's charges and bond orders, in the DFT code (33 atoms): 138 s on 16 vCPUs (AMD EPYC).", "PBE0-D3(BJ) relaxations and vibrations, in the DFT code (16 atoms): 90 s on 4 vCPUs (AMD EPYC).", "single points in four functionals, with PBE0's charges and bond orders, in the DFT code (16 atoms): 119 s on 4 vCPUs (AMD EPYC).", "PBE0-D3(BJ) single points of the two unrelaxed fragments, in the DFT code (33 atoms): 22 s on 16 vCPUs (AMD EPYC)."]}